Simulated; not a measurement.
{"step": "CH2C(CH)CH2O* + O* → CH2C(C)CH2O* + OH*", "face": "Ru(10-15)", "about": "Part of a network of reactions for the thermal atomic layer deposition of Ru on itself. The slab was cut from the crystal at rev-vdW-DF2's lattice (a = 2.711, c = 4.276 Å), and is 7.2 Å thick, with its lowest 50% of atoms held. It has narrow (0001) terraces, between steps of both close-packed sorts. In rev-vdW-DF2's tests of this slab with Cl, CO and an adatom, a finer k-mesh than the energies' moved an energy of adsorption by up to 0.01 eV (0.6%), a wider cell (where the site was the same) by 0.01 eV (0.6%), and more held layers by 0.13 eV (7.0%), where the percentages are of those energies' mean size.", "method": "Plane-wave PAW DFT in our DFT code. rev-vdW-DF2 made the structures and vibrations, from starts that learned potentials proposed, and r²SCAN+rVV10, optB88-vdW and RPBE are single points on those structures. optB88-vdW is close kin to rev-vdW-DF2, so their agreement shows little, and RPBE has no dispersion, so it binds large fragments too weakly. A star marks what is adsorbed. Each fragment is alone in its cell on a clean face, where a film that grows is crowded and rough. Energies are electronic, with no zero-point energy unless they say so. The slab is Ru80, with its lowest 40 atoms held, in a cell of 1.35 nm² by 22.5 Å, with a dipole correction. Its k-mesh is 2×2 shifted for structures and 3×3 for energies, which are extrapolated from a Gaussian smearing of 0.2 eV. Each energy had a search for lower electronic states. rev-vdW-DF2's also tested for a magnet, and the other methods have spin only where it found one. Wavenumbers are with the slab held still, so by the reduced mass the stretch of a bond to one of its atoms is too low, by up to about half where that atom is much the lighter. Reactants and products are each at their lowest found, and apart, from runs that aren't among those timed here. Atoms count as bonded within 1.22 times the sum of their covalent radii plus 0.1 Å, and hollows of different stacking aren't told apart.", "search": "The learned potential PET-MAD began 18 scans and 40 guesses with the bonds half made, and refined the lowest, which it also tried at 24 other places. Another learned potential climbed from 32 copies of the lowest tops. DFT tried 3 of the lowest paths, and a lower one may exist. Moves between sites and conformers are taken to be faster than the step. One calculator jumped between all these structures, which is the likely cause of any warning on its trajectory's energy.", "known_errors": ["Against 15 barriers of small molecules on Ru, Rh, Ir and NiAl, derived from measurements (three are those of functionals that match molecular beams, one of them RPBE), the mean absolute error was 0.41 eV (46% of the mean size) in rev-vdW-DF2, 0.50 (55%) in r²SCAN+rVV10, 0.35 (39%) in optB88-vdW and 0.16 (18%) in RPBE. On average rev-vdW-DF2 put the 7 from the gas 0.56 eV (77%) too low, the 5 splittings on the surface 0.29 eV (31%) too low and the 3 recombinations 0.28 eV (22%) too high. In rev-vdW-DF2, 29 differences between them of over 0.2 eV (0.87 on average) were 58% off, and 86% had the right sign. So rev-vdW-DF2 missed our pass mark (0.2 eV and 25%, with differences under 50% off and 85% right in sign). RPBE met it. Trends between faces are barely tested. No measured case had a halogen, a precursor or a large ligand, or was on Mo or a silicide.", "A random 162 steps were searched again on PET-MAD alone, about three times as hard and from another seed. In rev-vdW-DF2 its top was over 0.1 eV lower (about 14% of a typical barrier) in 24, and that much higher in 11. Only 10 of the lower ones were converged saddles that lead to the products, and those were at most 0.5 eV lower.", "As a test of the program alone, VASP made r²SCAN+rVV10 single points on the same structures for 1099 steps of smaller fragments without spin. Its barriers differed from our DFT code's by a mean 0.004 eV (0.6% of their mean size), and by at most 0.03."], "outcome": "The top is a saddle that was converged on DFT's forces, with a negative curvature along its mode. DFT relaxations from its two sides gave the structures before and after it. Those could stop at 0.05 eV/Å, so either may be a shelf and no true minimum.", "top_above_the_reactants_eV": {"rev-vdW-DF2": 1.18, "r²SCAN+rVV10": 1.25, "optB88-vdW": 1.17, "RPBE": 1.28, "range": "0.11 eV, 9% of their mean size (0.08 eV without RPBE)"}, "reaction_energy_eV": {"rev-vdW-DF2": -0.33, "r²SCAN+rVV10": -0.32, "optB88-vdW": -0.36, "RPBE": -0.51, "range": "0.19 eV, 50% of their mean size (0.04 eV without RPBE)", "signs": "agree"}, "rates": {"about": "By transition-state theory, at kT/h over the highest in free energy of the top and the two sides, with no tunnelling, diffusion or count of equivalent paths. Where two fragments meet, a constant is per site, and is to be multiplied by both coverages. The adsorbate's atoms vibrate harmonically on a rigid slab, with imaginary modes and those under 50 cm⁻¹ raised to that, which understates the entropy of what is loosely bound.", "°C": [200, 300, 400], "forward": {"rev-vdW-DF2_zero_point_change_to_the_top_eV": -0.11, "rev-vdW-DF2_prefactor_over_the_top_at_300_°C_per_s": "6.9e+12", "log10_rate_constant_per_s": {"rev-vdW-DF2": [1.5, 3.5, 4.9], "r²SCAN+rVV10": [0.7, 2.8, 4.4], "optB88-vdW": [1.5, 3.5, 5.0], "RPBE": [0.4, 2.6, 4.2], "range": [1.1, 0.9, 0.8], "range_without_RPBE": [0.8, 0.7, 0.6]}}, "backward": {"rev-vdW-DF2_zero_point_change_to_the_top_eV": -0.16, "rev-vdW-DF2_prefactor_over_the_top_at_300_°C_per_s": "1.1e+12", "log10_rate_constant_per_s": {"rev-vdW-DF2": [-2.3, 0.2, 2.0], "r²SCAN+rVV10": [-3.0, -0.3, 1.5], "optB88-vdW": [-2.5, 0.0, 1.8], "RPBE": [-5.4, -2.3, -0.2], "range": [3.1, 2.5, 2.2], "range_without_RPBE": [0.7, 0.5, 0.5]}}}, "in_rev-vdW-DF2": {"apart": {"CH2C(CH)CH2O*": "C to 3 Ru; H to 1 Ru; C to 1 Ru; C to 2 Ru; O to 2 Ru", "O*": "O to 2 Ru", "CH2C(C)CH2O*": "C to 3 Ru; C to 1 Ru (×2); O to 1 Ru", "OH*": "O to 2 Ru"}, "along_the_path": {"before": {"eV_against_the_top_on_the_structures_mesh": -0.65, "parting_C1–H2_Å": 1.1, "forming_H2–O11_Å": 2.21, "bonded": "C to 2 Ru; C to 1 Ru (×2); O to 2 Ru (×2)"}, "top": {"eV_against_the_top_on_the_structures_mesh": 0.0, "parting_C1–H2_Å": 1.34, "forming_H2–O11_Å": 1.3, "bonded": "C to 3 Ru; C to 1 Ru (×2); O to 2 Ru (×2)"}, "after": {"eV_against_the_top_on_the_structures_mesh": -0.74, "parting_C1–H2_Å": 2.7, "forming_H2–O11_Å": 0.98, "bonded": "C to 3 Ru; C to 1 Ru (×2); O to 2 Ru (×2)"}}, "at_the_top": {"bonds_to_the_slab_Å": {"C1–Ru(s)": [2.02, 2.15, 2.36], "C3–Ru(s)": [2.19], "C4–Ru(s)": [2.19], "O10–Ru(s)": [2.03, 2.17], "O11–Ru(s)": [1.94, 2.05]}, "own_bonds_Å": {"C1–H2": 1.34, "C1–C3": 1.43, "C3–C4": 1.46, "C3–C7": 1.53, "C7–O10": 1.43}, "bader_charge_e": -1.72, "bader_charges_e": {"C1": -0.54, "C3": -0.08, "C4": -0.2, "C7": 0.51, "O10": -1.01, "O11": -0.91}, "work_function_eV": {"clean": 4.87, "with_it": 4.59}, "d_band_centre_of_the_bonded_atoms_when_clean_eV": -1.43, "largest_move_of_a_slab_atom_Å": 0.16, "wavenumbers_cm-1": "1452i 138 148 190 256 280 308 327 340 362 449 464 536 568 646 708 826 908 935 960 966 994 1120 1178 1223 1253 1325 1355 1398 2715 2882 2945 3010", "structure_Å": "C1 0.00 0.00 0.42; H2 1.02 0.80 0.77; C3 -0.10 -1.18 1.23; C4 -1.43 -1.65 1.55; H5 -1.53 -2.54 2.19; H6 -2.15 -0.84 1.84; C7 1.14 -1.78 1.90; H8 0.97 -2.86 2.07; H9 1.22 -1.29 2.89; O10 2.39 -1.60 1.25; O11 2.16 1.36 1.05; Ru(s) 0.95 -0.18 -1.49; Ru(s) -1.09 -1.82 -0.61; Ru(s) -1.39 0.94 -0.70; Ru(s) 3.49 -2.64 -0.11; Ru(s) 3.20 -0.03 -0.02; Ru(s) 2.87 2.78 -0.07"}}, "run_times": ["a search for a fragment's poses with the learned potential PET-MAD (90 atoms): 550 s on 16 vCPUs (AMD EPYC).", "a search for a step's saddles with the learned potential PET-MAD (91 atoms): 3,383 s on 16 vCPUs (Intel Xeon).", "rev-vdW-DF2 search for a saddle and its ends in our DFT code, with the learned potential PET-MAD choosing the steps, 2 runs (91 atoms): 761 to 1,074 s each on 16 vCPUs (AMD EPYC).", "rev-vdW-DF2 relaxation of a slab in our DFT code (80 atoms): 45 s on 16 vCPUs (AMD EPYC).", "rev-vdW-DF2 single point on a slab in our DFT code, with a search for lower electronic states, 3 runs (80 to 91 atoms): 29 to 427 s each on 16 vCPUs (AMD EPYC).", "r²SCAN+rVV10 single point on a slab in our DFT code, with a search for lower electronic states, 2 runs (80 to 91 atoms): 156 to 237 s each on 16 vCPUs (AMD EPYC).", "optB88-vdW single point on a slab in our DFT code, with a search for lower electronic states, 2 runs (80 to 91 atoms): 54 to 85 s each on 16 vCPUs (AMD EPYC, Intel Xeon).", "RPBE single point on a slab in our DFT code, with a search for lower electronic states, 2 runs (80 to 91 atoms): 37 to 205 s each on 16 vCPUs (AMD EPYC, Intel Xeon).", "searches for saddles and their ends with a learned potential, and not DFT (91 atoms): 17 s on one shared H100.", "rev-vdW-DF2 force constants of an adsorbate by finite differences in our DFT code, 2 runs (91 atoms): 824 to 920 s each on 16 vCPUs (AMD EPYC, Intel Xeon)."]}